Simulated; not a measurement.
{"formula": "CaIn2As2", "space_group": "R-3m", "property": "Seebeck coefficient against doping and temperature", "of": {"carriers": "holes"}, "method": {"name": "Boltzmann equation at a constant relaxation time, on HSE06's bands with spin–orbit coupling, as our own script fitted them to its levels and r²SCAN's", "program": "The DFT code and BoltzTraP2 26.3.1", "known_error": "In our tests on 16 doped crystals with gaps under 1 eV in r²SCAN, it missed 66 measured coefficients by 20 μV/K in the median, and nine in ten by under 70. Our checks add no k-points between the lines that a note describes, so a value can occasionally be off by several times what they show, above all where many bands cross near an edge, as in a supercell."}, "notes": ["Each mass is that of one parabolic band with as many holes and the same conductivity or Seebeck coefficient. Those are of the holes alone, and count the undoped crystal's own among them.", "The values without an axis are for grains of all orientations side by side.", "While one sign of carrier conducts, the coefficient depends on how the relaxation time changes with energy, and not on its length. The second set of values has scattering in proportion to the density of states, which in doped crystals missed measurements by more, nearly always falling short, and sometimes had the wrong sign.", "The highest power factor is sought among the dopings of 10¹⁷ to 10²¹ per cm³ that give the coefficient the carriers' own sign, and leave the Fermi level within 0.5 eV of the gap.", "Doping only moves the Fermi level in the static crystal's bands, which is crude at 10²¹ per cm³. Phonon drag and polarons are left out, and whether the crystal can be so doped or so heated isn't calculated."], "caution": "Some of these results are doubtful; see the notes after them.", "structure": {"cell": {"a": 4.161, "c": 26.511}, "sites": [["Ca", "3a", 0, 0, 0], ["In", "6c", 0, 0, 0.4476], ["As", "6c", 0, 0, 0.265]], "relaxed_in": "r²SCAN+rVV10", "starting_structure": "a calculated one from the Alexandria database"}, "values": {"net_doping_per_cm3": [1e+18, 1e+19, 1e+20, 1e+21], "seebeck_coefficient_microvolt_per_K": {"300 K": [312, 137, 39, null], "600 K": [400, 219, 77, null], "900 K": [196, 267, 111, null]}, "seebeck_coefficient_with_scattering_by_density_of_states_microvolt_per_K": {"300 K": [257, null, 15, null], "600 K": [307, 162, 35, null], "900 K": [-71, 191, 58, null]}, "seebeck_coefficient_by_axis_microvolt_per_K": {"a": {"300 K": [338, 162, 52, null], "600 K": [420, 252, 99, null], "900 K": [-9, 294, 138, null]}, "c": {"300 K": [308, 132, 35, null], "600 K": [396, 211, 69, null], "900 K": [282, 260, 101, null]}}, "conductivity_over_relaxation_time_1e18_per_ohm_m_s": {"300 K": [0.21, 1.9, 12, null], "600 K": [0.17, 1.6, 12, null], "900 K": [0.26, 1.4, 11, null]}, "conductivity_over_relaxation_time_by_axis_1e18_per_ohm_m_s": {"a": {"300 K": [0.043, 0.44, 4.7, null], "600 K": [0.046, 0.45, 4.6, null], "900 K": [0.12, 0.46, 4.6, null]}, "c": {"300 K": [0.55, 4.7, 28, null], "600 K": [0.42, 3.9, 26, null], "900 K": [0.55, 3.3, 24, null]}}, "undoped_seebeck_coefficient_microvolt_per_K": {"300 K": -234, "600 K": -103, "900 K": -52}, "undoped_seebeck_coefficient_with_scattering_by_density_of_states_microvolt_per_K": {"300 K": -705, "600 K": -347, "900 K": -200}, "undoped_seebeck_coefficient_by_axis_microvolt_per_K": {"a": {"300 K": -645, "600 K": -358, "900 K": -264}, "c": {"300 K": null, "600 K": null, "900 K": 92}}, "undoped_conductivity_over_relaxation_time_1e18_per_ohm_m_s": {"300 K": null, "600 K": 0.028, "900 K": 0.23}, "undoped_conductivity_over_relaxation_time_by_axis_1e18_per_ohm_m_s": {"a": {"300 K": 8e-05, "600 K": 0.017, "900 K": 0.14}, "c": {"300 K": null, "600 K": 0.05, "900 K": 0.4}}, "undoped_carriers_of_each_sign_per_cm3": {"300 K": 210000000000000.0, "600 K": 6e+16, "900 K": 6.9e+17}, "fermi_level_below_the_valence_band_top_eV": {"300 K": [-0.03, 0.05, 0.24, null], "600 K": [-0.12, 0.01, 0.23, null], "900 K": [-0.21, -0.05, 0.21, null]}, "conductivity_mass_in_electron_masses": {"300 K": [0.13, 0.15, 0.23, null], "600 K": [0.17, 0.18, 0.24, null], "900 K": [0.19, 0.2, 0.25, null]}, "seebeck_mass_in_electron_masses": {"300 K": [0.24, 0.25, 0.28, null], "600 K": [0.26, 0.26, 0.29, null], "900 K": [0.27, 0.27, 0.29, null]}, "highest_power_factor_over_relaxation_time_1e10_W_per_m_K2_s": {"300 K": 3.5, "600 K": 8.7, "900 K": 15}, "doping_at_that_power_factor_per_cm3": {"300 K": 9e+18, "600 K": 3e+19, "900 K": 5e+19}, "seebeck_coefficient_at_that_power_factor_microvolt_per_K": {"300 K": 147, "600 K": 147, "900 K": 148}, "gap_of_these_bands_eV": 0.44}, "ground_state": {"method": "r²SCAN+rVV10", "program": "dft", "energy_above_hull_meV_per_atom": 0, "magnetic_order": "none"}, "notes_on_the_results": {"notes": ["The bands are r²SCAN's, corrected by a fit to HSE06's own levels at 49 k-points. Near the edges the fit misses a point that is left out of it by about 2 meV, on average.", "The bands have a gap of 0.44 eV, against a gap of 0.30 eV in r²SCAN with spin–orbit coupling.", "Within 0.3 eV of their top, the valence bands have maxima at the zone-boundary point k = (0, 0, 1.5) (one valley). Here k is in the reciprocal axes of the conventional cell. Valleys with a barrier of under 15 meV between them count as one. Where two bands cross, the interpolation can make the crossing look like a valley.", "The sums count the calculated bands' states within 1.2 eV of the band edges, with BoltzTraP2's limit on the Fermi function's argument (fd._FD_XMAX) set to 60. For the second set, our script finds the mean squared velocity at each energy in bins of 0.005 meV, on up to eight randomly shifted k-meshes.", "BoltzTraP2 interpolated the bands from 959 k-points that symmetry leaves distinct, and misses further points near the edges by about 1 meV. The crystal's lattice planes lie up to 8.8 Å apart, so each k-point near a band edge was put on a line of 16 across the zone, at right angles to those planes. As a check, the sums were repeated with lines of half as many, and with a Fourier series that is smoother from one line to the next, each time with other random shifts. That changes the given tables of Seebeck coefficients and conductivities by 5% or less, with a coefficient's size taken as at least 86 μV/K and at most 500. Any that it changes by over 5%, or doesn't give, is null, as is an axis's coefficient wherever its conductivity is. So is any mass or power factor that rests on one, or itself changes by over 10%, or whose best doping isn't settled.", "The undoped crystal's own electrons and holes change the coefficient by 10 μV/K or more up to 10¹⁸ per cm³ at 900 K, and the second set's often at heavier doping and lower temperature too. Those values hang on the gap, and on giving electrons and holes the same relaxation time.", "The undoped values hang on the gap, and the coefficient above all on the assumption that electrons and holes have the same relaxation time. At 300 and 600 K they hold only for a perfect crystal, since a real one's defects can outnumber so few carriers.", "A Seebeck coefficient is also null where the Fermi level would lie over 0.5 eV beyond the gap, which wasn't calculated.", "The remaining notes are on the crystal's structure and ground state.", "In r²SCAN+rVV10, a gap as narrow as this crystal's is often half the real one, or less."]}, "run_times": {"this_property": ["r²SCAN single point, 2 runs (5 atoms): 6 s (100 k-points) and 8 s (392 k-points) on 4 vCPUs (AMD EPYC).", "r²SCAN single point with band energies, 3 runs (5 atoms, 242 k-points): from 5 s (bands at 3 k-points) to 10 s (bands at 104 k-points) on 4 vCPUs (AMD EPYC), summing to 21 s.", "r²SCAN+SOC single point with band energies, 3 runs (5 atoms, 196 k-points): from 10 s (bands at 48 k-points) to 14 s (bands at 62 k-points) on 16 vCPUs (Intel Xeon), summing to 35 s.", "r²SCAN+SOC single point with band energies, 5 runs (5 atoms, 196 k-points): from 15 s (bands at 5 k-points) to 22 s (bands at 8 k-points) on 4 vCPUs (Intel Xeon), summing to 93 s.", "Gaussian-process model of a hybrid's correction to the bands, 3 runs: 1 s each on 4 vCPUs (AMD EPYC), summing to 3 s.", "HSE06+SOC single point with band energies, 2 runs (5 atoms, 49 k-points, light settings): 49 s (bands at 18 k-points) and 56 s (bands at 23 k-points) on 16 vCPUs (AMD EPYC).", "r²SCAN+SOC single point with band energies, 5 runs (5 atoms, 196 k-points, bands at 162 k-points): 10 to 11 s each on 16 vCPUs (AMD EPYC), summing to 52 s.", "BoltzTraP2, band interpolation and Boltzmann transport, 3 runs (5 atoms, 5 bands): from 34 s to 60 s (both of those: 959 irreducible k-points) on 4 vCPUs (AMD EPYC), summing to 2.3 min.", "BoltzTraP2, band interpolation and search for valleys (5 atoms, 5 bands, 155 irreducible k-points): 14 s on 4 vCPUs (AMD EPYC).", "Together these used 70 vCPU-minutes."]}}